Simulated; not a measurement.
{"formula": "BaSrMgIn", "space_group": "F-43m", "property": "relaxed structure and formation energy", "method": {"name": "r²SCAN", "program": "dft", "known_error": "On alloys and other crystals with few anions or none in our tests, it missed measured formation enthalpies by 0.05 eV per atom and volumes by 1.5% on average. Its competing phases and elements may have used any of our builds. Put on one zero, their energies agreed within 0.13 meV per atom in nine of ten, but about one magnetic run in fifty ended in another state."}, "notes": ["A learned potential took the relaxation's first steps, and DFT finished it. No distortion of lower symmetry was looked for, except any that an order of spins or orbitals brings, so the crystal may be unstable against one.", "The hull is built from a list of measured and predicted phases of these elements, in the same method. Most of those were relaxed by a learned potential and then loosely by DFT, which in a few left the potential's cell as it was.", "The states at the Fermi level are averaged over about 0.1 eV.", "Our list of phases has no other structure of this formula, so none was compared."], "values": {"formation_energy_eV_per_atom": -0.309, "energy_above_hull_meV_per_atom": 57, "cohesive_energy_eV_per_atom": 2.29, "band_gap_eV": 0.0, "states_at_fermi_level_per_eV_per_atom": 0.87, "unenhanced_sommerfeld_coefficient_mJ_per_K2_per_mol_of_atoms": 2.06, "density_g_per_cm3": 4.06, "volume_Å3_per_atom": 37.19, "magnetic_order": "none", "dimensions_of_bonding": 3, "is_polar": false, "nearest_neighbours_Å": {"Ba–In": 3.64, "Ba–Mg": 3.64, "Sr–Mg": 3.64}, "neighbours": {"Ba": "4 Mg at 3.64 Å, 4 In at 3.64 Å and 6 Sr at 4.21 Å", "Sr": "4 Mg at 3.64 Å, 4 In at 3.64 Å and 6 Ba at 4.21 Å", "Mg": "4 Sr at 3.64 Å and 4 Ba at 3.64 Å", "In": "4 Ba at 3.64 Å and 4 Sr at 3.64 Å"}, "lowest_mixture_of_other_formulas": [{"formula": "Ba2MgIn", "space_group": "Cmcm", "share_of_atoms": 0.5, "formation_energy_eV_per_atom": -0.375, "structure_is_from": "Alexandria"}, {"formula": "Sr2MgIn", "space_group": "Cmcm", "share_of_atoms": 0.5, "formation_energy_eV_per_atom": -0.357, "structure_is_by_analogy": true}], "energy_above_that_mixture_meV_per_atom": 57}, "structure": {"cell": {"a": 8.411}, "sites": [["Ba", "4a", 0, 0, 0], ["Sr", "4b", 0.5, 0.5, 0.5], ["Mg", "4c", 0.25, 0.25, 0.25], ["In", "4d", 0.75, 0.75, 0.75]], "relaxed_in": "r²SCAN", "before_relaxation": {"source": "a calculated one from the Alexandria database", "space_group": "F-43m", "cell": {"a": 8.413}, "sites": [["Ba", "4a", 0, 0, 0], ["Sr", "4b", 0.5, 0.5, 0.5], ["Mg", "4c", 0.25, 0.25, 0.25], ["In", "4d", 0.75, 0.75, 0.75]]}}, "notes_on_the_results": {"notes": ["The formation energy is relative to bcc Ba, fcc Sr (ferromagnetic in r²SCAN, unlike the real metal; the moments lower that metal by about 8 meV per Sr atom), hcp Mg and tetragonal In.", "No lower state came from starting with parallel or opposed spins."]}, "run_times": {"relaxation_and_ground_state": ["The learned potential PET-MAD, first guess at the structure, which DFT may not use (4 atoms): 12 s on 4 vCPUs (AMD EPYC).", "r²SCAN single point, 6 runs: from 5 s (4 atoms, 6×6×6 k-mesh, light settings) to 16 s (8 atoms, 108 k-points, spin-polarised, light settings) on 4 vCPUs (AMD EPYC), summing to 57 s.", "r²SCAN relaxation, 2 runs (4 atoms): 11 s (7×7×7 k-mesh, 3 steps) and 16 s (11×11×11 k-mesh, 4 steps) on 4 vCPUs (AMD EPYC).", "r²SCAN single point with band energies (4 atoms, 7×7×7 k-mesh, bands at 68 k-points): 11 s on 4 vCPUs (AMD EPYC).", "Together these used 7.1 vCPU-minutes."]}}